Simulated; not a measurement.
{"material": "amorphous Ge₄₇Se₄₀Te₁₃", "family": "selector and phase-change alloys", "design": {"base": "Ge", "second": "Te", "second_percent": 13, "third": "Se", "third_percent": 40, "fourth": null, "fourth_percent": 0}, "nominal_atomic_percent": {"Ge": 47.0, "Se": 40.0, "Te": 13.0}, "method": "A learned potential (a NEP) cooled 6 melts of about 100 atoms (starting temperature 1200 K) at 0.7 K/ps, under 0.3 GPa, and another, PET-MAD, annealed them. r²SCAN+rVV10 then relaxed each glass's atoms and volume at 0 K. The melts were cooled under a load, which was chosen to bring six trial glasses near their measured densities. So fast a quench leaves more disorder than a real glass has, and the composition may really crystallise or unmix. VASP then calculated the cells in r²SCAN+rVV10 at one k-point, without spin. A cell counts as relaxed if no force is over 0.15 eV/Å. A learned potential proposes how the ions follow a strain or a field, and directions in which it slides are pinned. That can leave one cell's modulus a fifth too high. The moduli are Voigt's averages, an upper bound. Neighbours are counted within 0.4 Å of the sum of their covalent radii but not across four-membered rings, and their means are over the atoms. The mean bond length averages each kind of bond's median. The formation energy is from the elements' crystals and molecules, whose runs had their own cutoff and k-meshes, with no correction. The electrons' responses are plain r²SCAN's. The spectrum is of independent electrons on a finer mesh, with the empty bands raised by HSE06's shift. Tauc's line is fitted where α is 100,000 to 400,000 per cm. The index is at 1550 nm, from that spectrum alone. The index leaves out the defects' absorption, below the Tauc gap or under 0.25 eV in r²SCAN. A nearly gapless cell's index can be a fifth from the others'.", "check_against_measurements": {"summary": "Against measurements on chalcogenide films and glasses, this method's mean error, and its root-mean-square error in a change, were: density 3% low and 4% (32 cases, and 1 with no value); Young's modulus 14% low and 20% (32 cases); index 7% high and 11% (18 cases); dielectric constant κ 4% high and 24% (8 cases, and 2 with no value); Tauc gap 22% low and 29% (27 cases). Over amorphous materials of all sorts, they were 1% high and 2% for 50 bond lengths, and 1% high and 13% for 53 coordination numbers. Between like materials the Tauc gap did no better than predicting no change. There were too few cases to judge dielectric constant κ. No formation energy or thermal conductivity was compared.", "properties": {"density": {"bar": "met", "least_change_taken_as_resolved": "10%"}, "Young's modulus": {"bar": "missed, with an error in a change of 20%, against a bar of 13% and 44% for predicting no change", "least_change_taken_as_resolved": "22%"}, "refractive index": {"bar": "missed, with an error in a change of 11%, against a bar of 3.5% and 22% for predicting no change", "least_change_taken_as_resolved": "13%"}, "mean bond length": {"bar": "missed, with an error in a change of 2.7% among films, against a bar of 2% and 22% for predicting no change", "least_change_taken_as_resolved": "4%"}, "mean coordination number": {"bar": "missed, with an error in a change of 13% (15% among films), against a bar of 10% and 69% for predicting no change", "least_change_taken_as_resolved": "17%"}}, "failed": {"Tauc gap, between like materials": "an error in a change of 29%, against a bar of 9% and 24% for predicting no change"}}, "remarks": ["Tauc's line is fitted to the cells' mean r²SCAN spectrum of independent electrons, raised by that much, where α is 100,000 to 400,000 cm⁻¹."], "caution": "Some of these results are doubtful; see the notes after them.", "density_g_per_cm3": {"mean": 4.951, "standard_error": 0.034, "cells": 6}, "youngs_modulus_gpa": {"mean": 27.991, "standard_error": 1.386, "cells": 6}, "refractive_index": {"mean": 3.782, "standard_error": 0.129, "cells": 4}, "static_dielectric_constant": {"mean": 23.054, "standard_error": 1.634, "cells": 4}, "tauc_gap_ev": {"mean": 0.788, "standard_error": 0.074, "cells": 4}, "mean_coordination": {"mean": 2.94, "standard_error": 0.018, "cells": 6}, "mean_bond_length_angstrom": {"mean": 2.545, "standard_error": 0.003, "cells": 6}, "formation_energy_ev_per_atom": {"mean": -0.089, "standard_error": 0.002, "cells": 6}, "reuss_lower_bound_on_youngs_modulus_gpa": 26.474, "neighbours": {"Ge": {"Ge": {"number": 0.794, "median_distance_angstrom": 2.565}, "Se": {"number": 2.025, "median_distance_angstrom": 2.477}, "Te": {"number": 0.699, "median_distance_angstrom": 2.728}}, "Se": {"Ge": {"number": 2.379, "median_distance_angstrom": 2.477}}, "Te": {"Ge": {"number": 2.526, "median_distance_angstrom": 2.728}, "Te": {"number": 0.026, "median_distance_angstrom": 2.97}}}, "spectrum": {"note": "Near and below the gap it includes the defect states that so fast a quench leaves.", "photon_energy_ev": [0.3, 0.8, 1.3, 1.8, 2.3, 2.8, 3.3, 3.8], "epsilon_2": [0.0, 1.345, 3.878, 6.745, 9.041, 10.727, 11.988, 12.901]}, "notes_on_the_results": {"remarks": ["Cell 2's response to a field is kept, but is doubtful. Its gap in r²SCAN is under 0.25 eV on the spectrum's finer mesh, and defect levels often inflate such a cell's ε∞, which here is 13.7.", "Where a cell's gap on that mesh is over 0.25 eV, ε∞ is 10.9, 11.3, 13.0.", "HSE06's highest filled and lowest empty levels at Γ, which may be a defect's, lie 1.12, 0.70, 0.97, 0.75 eV apart in the cells. It puts the six levels on each side of the gap 0.35 eV further apart, on average, than r²SCAN does.", "The cells' own indices are 3.513, 4.060, 3.612, 3.927, and those cells' mean density is 4.969 g/cm³.", "These cells' mean spectrum absorbs at the index's wavelength (α is about 10,000 cm⁻¹), so that figure is the real part."]}, "run_times": ["melt and quench on a learned NEP in LAMMPS, and an anneal on PET-MAD-S 1.6, 6 runs (100 atoms): 1,014 to 1,205 s each on 4 vCPUs (AMD EPYC).", "r²SCAN+rVV10 relaxation in VASP, 6 runs (100 atoms): 437 to 1,253 s each on 16 vCPUs (AMD EPYC, Intel Xeon).", "r²SCAN response to a field in VASP, 4 runs (100 atoms): 1,937 to 5,992 s each on 16 vCPUs (AMD EPYC, Intel Xeon).", "r²SCAN+rVV10 force constants in VASP, 4 runs (100 atoms): 386 to 781 s each on 16 vCPUs (AMD EPYC, Intel Xeon).", "r²SCAN+rVV10 elastic constants in VASP, 6 runs (100 atoms): 625 to 1,091 s each on 16 vCPUs (AMD EPYC, Intel Xeon).", "HSE06 levels in VASP, 4 runs (100 atoms): 124 to 209 s each on 16 vCPUs (AMD EPYC, Intel Xeon).", "r²SCAN optical spectrum in VASP, 4 runs (100 atoms): 389 to 542 s each on 16 vCPUs (AMD EPYC, Intel Xeon)."]}